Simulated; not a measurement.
{"series": "Rh adatoms on Rh(111), with a quarter monolayer of an adsorbate", "what_changes": "the adsorbate", "about": "These values are gathered from the members' own records, and the series may have further members that aren't given here. A pair of members is compared in the methods that have both. The methods disagree on it if two put it in opposite orders, each by more than any stated margin, and it's otherwise too close to tell if one is within that margin. Signs are counted likewise. A percentage is null where the mean size is within the margin. Agreement between methods doesn't show that they're right.", "quantities": [{"quantity": "barrier for hopping, in the easiest direction, in eV", "methods_and_checks": [{"for": ["none"], "about": "Plane-wave PAW in the DFT code. Sites and paths were searched on a learned potential that was corrected to each member's first method, and were converged in every semilocal one, while any hybrid's values are single points. A barrier for hopping is the highest saddle on the lowest route that was found from the adatom's lowest site to a copy of it, less that site's energy. On flat faces, mostly of metals, r²SCAN+rVV10's barriers have a median error of 26% against 87 measurements, which misses our mark of 20%."}, {"for": ["C", "N", "O", "S", "Cl", "I"], "about": "Plane-wave PAW in the DFT code. Sites and paths were searched on a learned potential that was corrected to each member's first method, and were converged in every semilocal one, while any hybrid's values are single points. A barrier for hopping is the highest saddle on the lowest route that was found from the adatom's lowest site to a copy of it, less that site's energy. On flat faces, mostly of metals, r²SCAN+rVV10's barriers have a median error of 26% against 87 measurements, which misses our mark of 20%. No strained, capped, alloyed or partly covered metal was among them."}], "members": [{"member": "none", "note": "Its own record lists a doubt.", "PBEsol": 0.144, "r²SCAN+rVV10": 0.134, "RPBE": 0.126}, {"member": "C", "note": "Its own record lists a doubt. In PBEsol, r²SCAN+rVV10 and RPBE its slab has a lower, reconstructed top layer, from which any adsorption energy counts.", "PBEsol": 1.614, "r²SCAN+rVV10": 1.432, "RPBE": 1.343}, {"member": "N", "note": "Its own record lists a doubt. In PBEsol, r²SCAN+rVV10 and RPBE its slab has a lower, reconstructed top layer, from which any adsorption energy counts.", "PBEsol": 0.805, "r²SCAN+rVV10": 0.776, "RPBE": 0.727}, {"member": "O", "note": "Its own record lists a doubt.", "PBEsol": 0.395, "r²SCAN+rVV10": 0.417, "RPBE": 0.419}, {"member": "S", "note": "Its own record lists a doubt. In PBEsol, r²SCAN+rVV10 and RPBE its slab has a lower, reconstructed top layer, from which any adsorption energy counts.", "PBEsol": 0.592, "r²SCAN+rVV10": 0.546, "RPBE": 0.532}, {"member": "Cl", "note": "Its own record lists a doubt.", "PBEsol": 0.456, "r²SCAN+rVV10": 0.487, "RPBE": 0.483}, {"member": "I", "note": "Its own record lists a doubt.", "PBEsol": 0.242, "r²SCAN+rVV10": 0.363, "RPBE": 0.365}], "agreement": {"margin": 0.02, "all methods": {"on_each_member's_sign": {"agree": 7, "disagree": 0}, "on_each_pair's_order": {"agree": 21, "disagree": 0}}, "r²SCAN+rVV10 against PBEsol": {"on_each_member's_sign": {"agree": 7, "disagree": 0}, "on_each_pair's_order": {"agree": 21, "disagree": 0}, "mean_difference": -0.0133, "mean_absolute_difference_as_percent_of_the_mean_size": 10.4, "mean_absolute_difference_in_changes_between_members_as_percent_of_their_mean_size": 19.4}, "RPBE against PBEsol": {"on_each_member's_sign": {"agree": 7, "disagree": 0}, "on_each_pair's_order": {"agree": 21, "disagree": 0}, "mean_difference": -0.0361, "mean_absolute_difference_as_percent_of_the_mean_size": 14.1, "mean_absolute_difference_in_changes_between_members_as_percent_of_their_mean_size": 25.7}}}, {"quantity": "adsorption energy, in eV", "methods_and_checks": ["Plane-wave PAW in the DFT code. Sites and paths were searched on a learned potential that was corrected to each member's first method, and were converged in every semilocal one, while any hybrid's values are single points. An adsorption energy is from the clean slab and the free atom, and is negative where the atom binds. Against 26 measured adsorption energies of metal atoms, nearly all on metals, r²SCAN+rVV10's median error is 26% (0.53 eV; always guessing the measured median gives 15%), and it binds too strongly in 21. That misses our mark of 10%."], "members": [{"member": "none", "note": "Its own record lists a doubt.", "PBEsol": -4.954, "r²SCAN+rVV10": -4.167, "RPBE": -3.642}, {"member": "C", "note": "Its own record lists a doubt. In PBEsol, r²SCAN+rVV10 and RPBE its slab has a lower, reconstructed top layer, from which any adsorption energy counts.", "PBEsol": -6.615, "r²SCAN+rVV10": -5.686, "RPBE": -5.098}, {"member": "N", "note": "Its own record lists a doubt. In PBEsol, r²SCAN+rVV10 and RPBE its slab has a lower, reconstructed top layer, from which any adsorption energy counts.", "PBEsol": -5.379, "r²SCAN+rVV10": -4.686, "RPBE": -4.081}, {"member": "O", "note": "Its own record lists a doubt.", "PBEsol": -4.89, "r²SCAN+rVV10": -4.083, "RPBE": -3.53}, {"member": "S", "note": "Its own record lists a doubt. In PBEsol, r²SCAN+rVV10 and RPBE its slab has a lower, reconstructed top layer, from which any adsorption energy counts.", "PBEsol": -5.461, "r²SCAN+rVV10": -4.609, "RPBE": -3.948}, {"member": "Cl", "note": "Its own record lists a doubt.", "PBEsol": -5.183, "r²SCAN+rVV10": -4.37, "RPBE": -3.872}, {"member": "I", "note": "Its own record lists a doubt.", "PBEsol": -5.453, "r²SCAN+rVV10": -4.517, "RPBE": -3.887}], "agreement": {"margin": 0.02, "all methods": {"on_each_member's_sign": {"agree": 7, "disagree": 0}, "on_each_pair's_order": {"agree": 17, "disagree": 2, "too_close_to_tell": 2}}, "r²SCAN+rVV10 against PBEsol": {"on_each_member's_sign": {"agree": 7, "disagree": 0}, "on_each_pair's_order": {"agree": 18, "disagree": 2, "too_close_to_tell": 1}, "mean_difference": 0.831, "mean_absolute_difference_as_percent_of_the_mean_size": 15.3, "mean_absolute_difference_in_changes_between_members_as_percent_of_their_mean_size": 16.4}, "RPBE against PBEsol": {"on_each_member's_sign": {"agree": 7, "disagree": 0}, "on_each_pair's_order": {"agree": 17, "disagree": 2, "too_close_to_tell": 2}, "mean_difference": 1.41, "mean_absolute_difference_as_percent_of_the_mean_size": 26.0, "mean_absolute_difference_in_changes_between_members_as_percent_of_their_mean_size": 21.9}}}]}